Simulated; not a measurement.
{"material": "amorphous SiO₂/largely crystalline HfO₂ with an oxide layer of 75% Sc and 25% Mg", "family": "dipole layers between amorphous silica and largely crystalline hafnia", "design": {"dopant": "Mg", "codopant": "Sc", "share": 75}, "added_cations_1e14_per_cm2": {"Mg": 1.81, "Sc": 5.44}, "method": "Learned potentials made this structure. NEP89 quenched the two films, and PET-MAD relaxed them, and then, with every mass set to 25 u, melted the middle of the stack at 5000 K, held it at 3200 K for 4.5 ps, cooled it to 1400 K in 9 ps and then to 100 K, and relaxed it. r²SCAN at 500 eV (PAW, Γ point, dipole correction) then relaxed it for up to 12 steps, towards 0.12 eV/Å. Atoms tagged 0 stayed where the potentials put them, and those tagged 2 moved as one body. The undoped stacks' and crystalline oxides' values were calculated beforehand in the DFT code, with the same PAW files. A threshold shift is the vacuum step of a blank, which is the same stack with a layer of HfO₂, less this stack's.", "check_against_measurements": "This method missed its check: for six elements, differences between mean shifts were 0.32 V off, where 0.25 was allowed and predicting no change gives 0.44. That supports a large change's direction, and not its size. The other quantities are unchecked. Measured with Sc alone, in other stacks: −0.05 V for a whole film of its oxide, with fixed charge taken out (Adachi et al., ECS Transactions 11(4), 157, 2007).", "limits": "There is no silicon channel, gate metal or fixed charge, and the layer was put at the interface by hand. The potentials have no explicit long-range electrostatics. PET-MAD's energies favour large dipoles more than r²SCAN's do, so it probably exaggerates differences between layers. The slab's free faces can set its gap. The melt's height is fixed by an assumed volume for each oxide, which the added thickness mostly repeats.", "note": "This is one small glass. Its step scatters from glass to glass by 0.6 to 1.2 V, depending on the layer, so only the mean of many is a prediction. A state's shares are as the DFT code divides it among the atoms, and another division would give other shares.", "zero_of_the_shifts": "The blank only adds HfO₂ to HfO₂, which should shift nothing, yet its vacuum step lies 0.26 ± 0.05 V from that of the stack with no layer, for an unknown cause. So the zero of these shifts is unsure by about that much, and those from the blank were mostly more negative than the measured ones. This layer's mean shift is negative from the blank and positive from the stack with no layer, so the calculation doesn't show which way it moves a threshold.", "threshold_shift_of_all_cells_V": {"mean": -0.183, "standard_error": 0.07, "cells": 128, "mean_from_the_stack_with_no_layer": 0.082}, "r2SCAN": {"vacuum_step_hafnia_less_silica_eV": -1.737, "slab_gap_eV": 3.93, "highest_filled_state_shares": {"O": 0.95, "Si": 0.0, "Hf": 0.04, "Sc": 0.0, "Mg": 0.0}, "lowest_empty_state_shares": {"O": 0.43, "Si": 0.0, "Hf": 0.56, "Sc": 0.01, "Mg": 0.0}, "threshold_shift_V": -0.169, "largest_force_left_eV_per_angstrom": 0.088, "dopants": {"Mg": {"effective_coordination_number": 4.81, "oxygen_bond_angstrom": 2.086, "share_of_its_oxygens_on_Si": 0.4, "share_of_its_oxygens_on_Hf": 0.8}, "Sc": {"effective_coordination_number": 4.46, "oxygen_bond_angstrom": 2.063, "share_of_its_oxygens_on_Si": 0.32, "share_of_its_oxygens_on_Hf": 0.76}}, "Si_O_Si_bridges": 42, "oxygens_on_one_Si": 12, "O_O_bonds": 0}, "structure_from_the_learned_potentials": {"cell_angstrom": [10.5, 10.5, 29.0], "elements": "O O O O O Si O Si O O O O Si O Si O Si O Si O O O O Si O Si Si Si O Si O O O Si O Si Si O Si Si O O Si O O Si O Si O O O O O O O Si Si O O O O Si O O O O O O Si O O Si O Hf O O O O Hf Hf O O Hf O O Hf O O Hf O Hf O O O O O Hf O Hf O O O O O O O Hf O O O Hf Hf Hf O O Hf O Hf Hf O O O Hf Hf Hf O O O O O O Hf Hf Hf O O Hf O O O O O O Hf O O O Sc Sc O Sc O O O O O Sc Sc O Mg Mg O Sc", "tags": "0001011101010110011000000001011011100000001011011100110001011111101111011222212112112211212122221211222212212112211212122211112221121112111112121111111111111111111", "positions_angstrom": [[1.98, 3.914, 8.186], [7.871, 2.614, 8.304], [5.545, 5.747, 6.808], [4.029, 7.453, 9.74], [4.013, 0.08, 6.228], [1.464, 1.939, 12.076], [4.346, 4.581, 11.221], [0.391, 6.123, 11.34], [9.98, 6.447, 5.426], [3.249, 2.968, 17.546], [4.756, 4.007, 8.576], [5.786, 0.337, 12.187], [0.583, 4.335, 8.916], [6.063, 8.725, 10.699], [2.969, 7.908, 10.94], [0.914, 9.46, 9.166], [7.845, 2.907, 6.689], [9.574, 0.592, 13.398], [2.053, 10.481, 9.751], [8.814, 4.104, 6.168], [8.344, 1.584, 5.854], [6.611, 7.559, 8.485], [1.002, 4.284, 5.772], [5.262, 9.753, 6.844], [1.362, 9.98, 6.652], [8.335, 0.04, 6.376], [10.143, 5.045, 6.267], [9.074, 1.612, 12.219], [5.351, 8.254, 6.221], [6.115, 1.959, 12.106], [1.846, 0.856, 13.241], [2.798, 0.661, 8.48], [0.676, 5.798, 12.926], [6.609, 9.376, 12.032], [10.441, 2.564, 12.235], [9.176, 7.733, 6.065], [5.084, 4.227, 7.006], [10.095, 8.07, 7.361], [2.203, 3.553, 6.598], [0.196, 9.522, 7.717], [6.27, 3.27, 6.438], [4.989, 9.603, 8.431], [6.397, 9.801, 16.413], [9.394, 0.018, 7.631], [8.813, 1.329, 10.61], [5.433, 4.148, 10.077], [2.123, 1.965, 6.293], [3.887, 3.845, 12.6], [8.177, 9.484, 12.106], [6.621, 5.285, 10.134], [6.756, 10.362, 6.715], [8.835, 9.25, 5.447], [1.436, 7.32, 10.904], [3.516, 7.643, 12.431], [10.26, 2.956, 9.088], [2.582, 0.539, 6.88], [6.294, 7.138, 6.938], [2.93, 9.542, 10.737], [7.734, 7.048, 6.257], [3.665, 4.824, 13.88], [9.272, 6.317, 11.041], [7.94, 5.311, 11.16], [7.376, 5.515, 12.65], [2.465, 3.175, 12.237], [1.524, 1.208, 10.648], [10.331, 5.324, 7.869], [5.978, 2.662, 10.62], [0.875, 4.927, 10.364], [8.794, 2.659, 9.65], [7.613, 2.158, 12.726], [3.7, 4.014, 6.19], [5.393, 8.298, 9.332], [7.841, 10.032, 15.678], [1.803, 7.454, 22.046], [5.301, 0.772, 23.574], [0.053, 1.085, 21.747], [5.3, 3.579, 23.512], [8.998, 1.816, 19.965], [8.804, 2.204, 22.041], [6.798, 4.172, 19.598], [3.468, 5.806, 17.743], [1.801, 0.772, 23.569], [3.154, 5.516, 19.763], [10.351, 4.106, 17.355], [5.304, 8.832, 23.52], [5.304, 7.456, 22.05], [1.384, 4.8, 19.28], [3.944, 0.55, 18.643], [3.554, 10.12, 23.145], [1.652, 9.958, 18.941], [0.055, 10.122, 23.143], [2.805, 8.197, 14.793], [3.552, 1.086, 21.754], [8.803, 6.019, 23.571], [5.298, 6.018, 23.573], [7.057, 8.864, 21.568], [5.213, 2.096, 17.85], [0.053, 6.338, 21.752], [0.63, 0.877, 14.793], [5.073, 7.832, 19.768], [1.801, 6.018, 23.567], [3.552, 6.339, 21.751], [1.799, 3.579, 23.506], [7.052, 6.34, 21.758], [6.656, 8.358, 17.165], [3.546, 3.608, 21.556], [0.05, 4.868, 23.136], [4.986, 2.703, 13.005], [0.052, 8.859, 21.565], [5.341, 6.11, 15.821], [2.222, 8.976, 16.467], [3.549, 4.868, 23.138], [5.302, 2.204, 22.044], [8.499, 7.557, 14.977], [1.584, 2.13, 19.96], [7.054, 10.122, 23.15], [5.071, 9.88, 15.486], [1.802, 2.204, 22.038], [9.256, 8.426, 16.826], [1.806, 8.83, 23.515], [8.801, 3.58, 23.51], [0.048, 3.61, 21.553], [5.378, 6.926, 17.904], [3.926, 4.651, 16.01], [2.137, 1.418, 18.12], [5.53, 2.542, 19.778], [7.051, 3.613, 21.558], [7.053, 1.089, 21.76], [8.804, 8.831, 23.523], [9.112, 9.737, 18.383], [1.655, 5.428, 15.606], [7.051, 4.869, 23.142], [8.459, 4.726, 17.189], [3.495, 9.148, 19.466], [0.794, 7.9, 17.197], [8.808, 0.773, 23.571], [10.406, 3.329, 19.318], [7.328, 3.011, 17.914], [0.044, 1.552, 18.046], [8.802, 4.551, 19.491], [3.759, 8.431, 17.601], [3.561, 8.862, 21.564], [5.29, 3.313, 16.208], [8.804, 7.458, 22.051], [6.152, 8.497, 13.348], [8.533, 3.86, 10.716], [0.324, 2.748, 15.012], [0.046, 4.589, 14.62], [4.304, 9.12, 13.806], [8.527, 4.849, 15.198], [0.93, 5.874, 17.512], [2.075, 0.474, 16.228], [5.117, 5.25, 19.687], [10.416, 9.511, 15.385], [2.268, 7.358, 19.907], [9.374, 6.516, 17.442], [7.13, 6.223, 14.46], [8.693, 9.311, 14.015], [6.437, 0.513, 17.518], [8.273, 1.157, 18.136], [2.419, 6.494, 13.782], [6.909, 5.674, 18.06], [10.368, 0.092, 19.669]]}, "structure_after_r2SCAN": {"cell_angstrom": [10.5, 10.5, 29.0], "elements": "O O O O O Si O Si O O O O Si O Si O Si O Si O O O O Si O Si Si Si O Si O O O Si O Si Si O Si Si O O Si O O Si O Si O O O O O O O Si Si O O O O Si O O O O O O Si O O Si O Hf O O O O Hf Hf O O Hf O O Hf O O Hf O Hf O O O O O Hf O Hf O O O O O O O Hf O O O Hf Hf Hf O O Hf O Hf Hf O O O Hf Hf Hf O O O O O O Hf Hf Hf O O Hf O O O O O O Hf O O O Sc Sc O Sc O O O O O Sc Sc O Mg Mg O Sc", "tags": "0001011101010110011000000001011011100000001011011100110001011111101111011222212112112211212122221211222212212112211212122211112221121112111112121111111111111111111", "positions_angstrom": [[1.98, 3.914, 8.186], [7.871, 2.614, 8.304], [5.545, 5.747, 6.808], [4.032, 7.465, 9.705], [4.013, 0.08, 6.228], [1.412, 2.045, 11.989], [4.393, 4.671, 11.2], [0.358, 6.206, 11.237], [9.98, 6.447, 5.426], [3.177, 3.229, 17.337], [4.756, 4.007, 8.576], [5.812, 0.374, 12.186], [0.583, 4.335, 8.916], [6.057, 8.761, 10.686], [2.972, 7.929, 10.888], [0.914, 9.46, 9.166], [7.845, 2.907, 6.689], [9.534, 0.797, 13.373], [2.039, 10.495, 9.748], [8.814, 4.104, 6.168], [8.344, 1.584, 5.854], [6.611, 7.559, 8.485], [1.002, 4.284, 5.772], [5.262, 9.753, 6.844], [1.362, 9.98, 6.652], [8.335, 0.04, 6.376], [10.143, 5.045, 6.267], [9.027, 1.79, 12.188], [5.351, 8.254, 6.221], [6.078, 2.012, 12.094], [1.782, 1.041, 13.221], [2.798, 0.661, 8.48], [0.58, 5.962, 12.843], [6.622, 9.406, 12.014], [10.408, 2.699, 12.119], [9.176, 7.733, 6.065], [5.084, 4.227, 7.006], [10.095, 8.07, 7.361], [2.203, 3.553, 6.598], [0.196, 9.522, 7.717], [6.27, 3.27, 6.438], [4.989, 9.603, 8.431], [6.386, 10.025, 16.196], [9.394, 0.018, 7.631], [8.742, 1.395, 10.616], [5.442, 4.18, 10.052], [2.123, 1.965, 6.293], [3.84, 3.902, 12.518], [8.192, 9.504, 12.062], [6.626, 5.312, 10.011], [6.756, 10.362, 6.715], [8.835, 9.25, 5.447], [1.435, 7.37, 10.811], [3.506, 7.65, 12.378], [10.26, 2.956, 9.088], [2.582, 0.539, 6.88], [6.294, 7.138, 6.938], [2.939, 9.571, 10.733], [7.734, 7.048, 6.257], [3.537, 4.879, 13.784], [9.263, 6.403, 10.862], [7.931, 5.412, 11.037], [7.353, 5.715, 12.498], [2.455, 3.249, 12.036], [1.46, 1.206, 10.622], [10.331, 5.324, 7.869], [5.96, 2.693, 10.6], [0.87, 4.958, 10.35], [8.781, 2.704, 9.639], [7.561, 2.295, 12.72], [3.7, 4.014, 6.19], [5.4, 8.305, 9.323], [7.857, 10.225, 15.51], [1.689, 7.753, 21.84], [5.187, 1.07, 23.368], [-0.061, 1.384, 21.542], [5.186, 3.877, 23.306], [8.914, 2.07, 19.753], [8.69, 2.503, 21.836], [6.668, 4.448, 19.408], [3.441, 6.03, 17.604], [1.687, 1.07, 23.363], [3.074, 5.765, 19.593], [10.21, 4.374, 17.136], [5.19, 9.13, 23.314], [5.19, 7.754, 21.845], [1.296, 5.025, 19.093], [3.883, 0.806, 18.456], [3.44, 10.419, 22.94], [1.559, 10.22, 18.723], [-0.06, 10.421, 22.938], [2.656, 8.427, 14.646], [3.438, 1.385, 21.548], [8.689, 6.318, 23.366], [5.184, 6.317, 23.368], [6.943, 9.162, 21.363], [5.159, 2.325, 17.64], [-0.062, 6.637, 21.546], [0.568, 1.171, 14.755], [4.993, 8.144, 19.546], [1.687, 6.317, 23.361], [3.438, 6.637, 21.546], [1.685, 3.877, 23.301], [6.938, 6.638, 21.553], [6.621, 8.59, 16.97], [3.432, 3.907, 21.351], [-0.064, 5.166, 22.93], [4.908, 2.738, 12.956], [-0.062, 9.157, 21.36], [5.201, 6.398, 15.601], [2.005, 9.213, 16.297], [3.435, 5.167, 22.932], [5.187, 2.503, 21.839], [8.529, 7.743, 14.864], [1.45, 2.367, 19.76], [6.94, 10.42, 22.944], [5.078, 10.077, 15.259], [1.687, 2.502, 21.832], [9.146, 8.635, 16.738], [1.692, 9.128, 23.309], [8.687, 3.879, 23.304], [-0.066, 3.908, 21.347], [5.26, 7.223, 17.689], [3.854, 4.863, 15.868], [2.085, 1.679, 17.943], [5.402, 2.829, 19.569], [6.937, 3.911, 21.353], [6.939, 1.388, 21.554], [8.69, 9.129, 23.318], [9.02, 10.003, 18.252], [1.564, 5.72, 15.493], [6.937, 5.168, 22.937], [8.295, 4.965, 16.994], [3.397, 9.404, 19.243], [0.653, 8.113, 17.147], [8.693, 1.071, 23.365], [10.291, 3.594, 19.088], [7.232, 3.234, 17.736], [-0.029, 1.815, 17.788], [8.678, 4.795, 19.292], [3.622, 8.69, 17.377], [3.447, 9.161, 21.358], [5.252, 3.563, 16.026], [8.69, 7.756, 21.846], [6.131, 8.478, 13.287], [8.524, 3.932, 10.68], [0.298, 3.046, 14.847], [-0.085, 4.878, 14.557], [4.252, 9.187, 13.699], [8.385, 5.103, 15.033], [0.796, 6.119, 17.381], [2.072, 0.726, 16.081], [5.04, 5.561, 19.663], [10.448, 9.732, 15.34], [2.168, 7.611, 19.706], [9.208, 6.739, 17.35], [7.019, 6.553, 14.242], [8.828, 9.455, 13.913], [6.381, 0.748, 17.284], [8.199, 1.4, 17.938], [2.332, 6.632, 13.715], [6.709, 5.879, 17.845], [10.296, 0.374, 19.497]]}, "run_times": ["melt and quench of 2 cells with the learned potential PET-MAD, 64 runs (163 atoms): 2,967 to 6,470 s each on 4 vCPUs (AMD EPYC, Intel Xeon).", "r²SCAN relaxation, 128 runs (163 atoms): 99 to 826 s each on 16 vCPUs (AMD EPYC, Intel Xeon).", "HSE06 single point, 4 runs (163 atoms): 669 to 952 s each on 16 vCPUs (Intel Xeon)."]}